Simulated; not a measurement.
{"formula": "KNaPuF6", "space_group": "P-31c", "property": "effective masses", "method": {"name": "r²SCAN without spin–orbit coupling or phonons, as the bare bands' conductivity masses, averaged over each edge's carriers at 300 K", "program": "The DFT code and BoltzTraP2 26.3.1"}, "notes": ["A carrier's mass is the harmonic mean over directions.", "The distance to the next band is the least at one k-point, among the states within 0.1 eV of the edge.", "The masses are averaged over magnetic domains.", "A density-of-states mass is that of one band with both spins which would hold as many carriers.", "The moments are held in their order, which a real crystal may have lost at 300 K. Another order, even of nearly the same energy, can halve or double a heavy mass.", "Values are capped at 50 mₑ. A heavier mass is only rough, and the interpolation's noise can make it far too light.", "In reality an actinide's 5f bands are much changed by spin–orbit coupling and by correlation, which are left out, so the figures for any edge that is made of them are only a rough guide.", "Coordinates of k are in the reciprocal axes of the conventional cell.", "The remaining notes are on the crystal's structure and ground state.", "A partly filled 5f shell has several states in r²SCAN, and a calculation can end in one that is up to 0.1 eV per atom above the lowest, with another gap and another ranking of the magnetic orders.", "r²SCAN puts the filled 5f levels of plutonium too high and the empty ones too low, so the real gap may be much wider than r²SCAN's, as it was by 1.5 to 2 eV in our tests of three dioxides.", "With spin–orbit coupling a gap in r²SCAN is usually too narrow, so it needn't be nearer the real one than the gap without.", "r²SCAN can choose the wrong magnetic order, or give one to a crystal that really has none."], "caution": "Some of these results are doubtful; see the notes after them.", "values": {"electron_mass_mₑ": "over 50", "electron_masses_by_direction_mₑ": {"in the ab plane": "over 50", "along c": "over 50"}, "electron_density_of_states_mass_mₑ": 25, "effective_density_of_conduction_states_at_300_K_per_cm3": 3.2e+21, "conduction_bottom_at": "near k = (0.2, 0.2, 0.19)", "distance_to_the_next_conduction_band_of_its_spin_eV": 0.0, "distance_to_the_conduction_bottom_of_the_other_spin_eV": 0.96, "hole_mass_mₑ": "over 50", "hole_masses_by_direction_mₑ": {"in the ab plane": "over 50", "along c": "over 50"}, "hole_density_of_states_mass_mₑ": 23, "effective_density_of_valence_states_at_300_K_per_cm3": 2.7e+21, "valence_top_at": "Γ", "distance_to_the_next_valence_band_of_its_spin_eV": 0.0, "distance_to_the_valence_top_of_the_other_spin_eV": 2.76}, "structure": {"cell": {"a": 6.022, "c": 10.628}, "sites": [["K", "2b", 0, 0, 0], ["Na", "2c", "1/3", "2/3", 0.25], ["Pu", "2d", "2/3", "1/3", 0.25], ["F", "12i", 0.0176, 0.3728, 0.6431]], "relaxed_in": "r²SCAN", "starting_structure": "a calculated one from the Alexandria database"}, "ground_state": {"method": "r²SCAN", "program": "dft", "energy_above_hull_meV_per_atom": 95, "magnetic_order": "ferromagnetic", "kind_of_order_is_decided_in_this_method": false}, "notes_on_the_results": {"notes": ["Electrons, whose edge lies at a point near k = (0.2, 0.2, 0.19): 160 mₑ in the ab plane and 1100 along c, with a harmonic mean of 230. Their density-of-states mass, that of one band with both spins which would hold as many carriers as all their valleys do, is 25.3 mₑ. At the edge's own wavevector, the next band of its spin lies 0.01 eV higher. Among the states within 0.1 eV of the edge, that vertical distance falls to zero. The other spin's edge lies about 0.96 eV higher.", "Holes, whose edge lies at Γ: 350 mₑ in the ab plane and 410 along c, with a harmonic mean of 370. Their density-of-states mass, that of one band with both spins which would hold as many carriers as all their valleys do, is 22.5 mₑ. At the edge's own wavevector, the next band of its spin lies 0.02 eV lower. Among the states within 0.1 eV of the edge, that vertical distance falls to zero. The other spin's edge lies about 2.76 eV lower.", "HSE06 puts the conduction bottom near k = (0.17, 0.17, 0), so the electrons' masses may differ from these.", "HSE06 puts the valence top near k = (0.17, 0.17, 0), so the holes' masses may differ from these.", "The gap of these bands, 1.49 eV, is well under HSE06's, 3.97, so their edges may be other states than the real ones, or have other shapes.", "The remaining notes are on the crystal's structure and ground state.", "The crystal lies 95 meV per atom above another structure of this formula, one built by analogy with a form of KNaThF₆, in space group P-3.", "The ground state's moments on plutonium are the spins alone, without the orbital moments that spin–orbit coupling brings. The real moments on plutonium, and their order, may be quite different, or they may vanish.", "The magnetic order is undecided, since the lowest states are too close to rank with confidence.", "A distortion to a lower symmetry strains the crystal by up to 1.5% and shifts atoms by up to 0.05 Å, which is averaged out in the structure that is given."], "on_the_method": {"known_error": "We have no test on magnets or on bands as narrow as its electrons' and holes', whose masses depend strongly on the functional, and whose real carriers often hop as small polarons."}}, "run_times": {"this_property": ["r²SCAN single point with band energies, 5 runs (18 atoms, 120 k-points, spin-polarised): from 45 s (bands at 1 k-point) to 2.5 min (bands at 320 k-points) on 16 vCPUs (Intel Xeon), summing to 8.2 min.", "BoltzTraP2, band interpolation and Boltzmann transport (18 atoms, 10 bands, 55 irreducible k-points): 6 s on 4 vCPUs (Intel Xeon).", "Together these used 2.2 vCPU-hours."]}}